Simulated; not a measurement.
{"formula": "NiBiAs", "space_group": "P2_1/c", "property": "Bader charges", "method": {"name": "r²SCAN, with Bader's analysis of the density", "program": "our DFT code", "known_error": "In our tests on over 100 crystals, our DFT code's and VASP's mean charges of an element differed by 0.01 e in the median, and by about 0.3 e at most, in perchlorates, where our DFT code's match a calculation with all the electrons."}, "notes": ["A Bader charge is not an oxidation state: in a salt it's usually smaller, and in an alloy it also counts how the atoms share the space.", "Our own script averages the atoms' charges, and gives any maximum of the density on a bond between two like atoms of a non-metal or metalloid to those atoms.", "Electrons between the atoms, as in an electride, count as an atom's unless the density has a maximum there.", "The values leave out spin–orbit coupling."], "structure": {"cell": {"a": 6.443, "b": 6.315, "c": 6.469, "beta": 115.62}, "sites": [["Ni", "4e", 0.1947, 0.0206, 0.1994], ["Bi", "4e", 0.3476, 0.6363, 0.1333], ["As", "4e", 0.1472, 0.1412, 0.8364]], "relaxed_in": "r²SCAN", "starting_structure": "a calculated one from the Alexandria database"}, "values": {"mean_charges_e": {"Ni": -0.05, "Bi": 0.37, "As": -0.32}, "mean_basin_volumes_Å3": {"Ni": 12.9, "Bi": 25.3, "As": 21.2}}, "ground_state": {"method": "r²SCAN", "program": "our DFT code", "energy_above_hull_meV_per_atom": 83, "magnetic_order": "none"}, "run_times": {"this_property": ["Our DFT code, r²SCAN single point with Bader charges (12 atoms, 392 k-points): 22 s on 16 vCPUs (AMD EPYC)."]}}